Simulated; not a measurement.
{"formula": "C14H13CuN2O6P", "space_group": "P-1", "property": "electric field gradients and quadrupole couplings", "method": {"name": "r²SCAN+rVV10", "program": "dft", "known_error": "In our tests on 74 crystals, none a known magnet or with a U, 83 quadrupole couplings lay typically 10% from the measured ones, but small ones can be far off, and in four salts with nearly degenerate d orbitals Fe's Mössbauer splittings were mostly 1.6 to 3 times too large."}, "notes": ["The gradients are for atoms at rest. Vzz is the tensor's principal value of largest size. A coupling is the size of eQVzz/h, for the isotope's tabulated quadrupole moment Q (Stone, IAEA, INDC(NDS)-0833, 2021). A site's number counts its element's sites in the structure's order.", "The gradients are those of the magnetic state, whose order, uneven filling of the orbitals or slight distortion can give a site a gradient or an asymmetry that the structure's symmetry forbids. Where it makes a site's atoms differ, the largest is given. An NQR line leaves out the hyperfine field of that order, which would split it.", "Our tests had no ²H, and no ¹⁴N in a molecule. Where water or a CH₃, NH₃ or NH₄ group turns, a measured coupling is an average, and can be far smaller.", "The remaining notes are on the crystal's structure and ground state.", "r²SCAN binds monovalent Cu in oxides too weakly against divalent Cu and the metal, by about 0.1 eV for each Cu atom in our test against measurement. So it makes Cu₂O unstable against CuO and Cu, though the real one is stable.", "Without a U, the gap in r²SCAN+rVV10 of a compound with moments on an open d shell can be several times too narrow.", "r²SCAN+rVV10 can choose the wrong magnetic order, or give one to a crystal that really has none."], "caution": "Some of these results are doubtful; see the notes after them.", "values": {"sites": {"N1": {"Vzz_1e21_V_per_m2": -5.55, "asymmetry": 0.03, "isotope": "14N", "quadrupole_coupling_size_MHz": 2.74, "highest_NQR_line_MHz": 2.08}, "N2": {"Vzz_1e21_V_per_m2": -5.84, "asymmetry": 0.05, "isotope": "14N", "quadrupole_coupling_size_MHz": 2.89, "highest_NQR_line_MHz": 2.2}, "H1": {"Vzz_1e21_V_per_m2": 2.67, "asymmetry": 0.05, "isotope": "2H", "quadrupole_coupling_size_MHz": 0.184, "highest_NQR_line_MHz": 0.14}, "H2": {"Vzz_1e21_V_per_m2": 2.71, "asymmetry": 0.06, "isotope": "2H", "quadrupole_coupling_size_MHz": 0.188, "highest_NQR_line_MHz": 0.143}, "H3": {"Vzz_1e21_V_per_m2": 3.65, "asymmetry": 0.12, "isotope": "2H", "quadrupole_coupling_size_MHz": 0.252, "highest_NQR_line_MHz": 0.197}, "H4": {"Vzz_1e21_V_per_m2": 2.8, "asymmetry": 0.07, "isotope": "2H", "quadrupole_coupling_size_MHz": 0.193, "highest_NQR_line_MHz": 0.148}, "H5": {"Vzz_1e21_V_per_m2": 2.85, "asymmetry": 0.03, "isotope": "2H", "quadrupole_coupling_size_MHz": 0.197, "highest_NQR_line_MHz": 0.149}, "H6": {"Vzz_1e21_V_per_m2": 1.12, "asymmetry": 0.23, "isotope": "2H", "quadrupole_coupling_size_MHz": 0.078, "highest_NQR_line_MHz": 0.063}, "H7": {"Vzz_1e21_V_per_m2": 2.8, "asymmetry": 0.05, "isotope": "2H", "quadrupole_coupling_size_MHz": 0.193, "highest_NQR_line_MHz": 0.148}, "H8": {"Vzz_1e21_V_per_m2": 3.78, "asymmetry": 0.12, "isotope": "2H", "quadrupole_coupling_size_MHz": 0.261, "highest_NQR_line_MHz": 0.203}, "H9": {"Vzz_1e21_V_per_m2": 2.72, "asymmetry": 0.04, "isotope": "2H", "quadrupole_coupling_size_MHz": 0.188, "highest_NQR_line_MHz": 0.143}, "H10": {"Vzz_1e21_V_per_m2": 2.77, "asymmetry": 0.06, "isotope": "2H", "quadrupole_coupling_size_MHz": 0.191, "highest_NQR_line_MHz": 0.146}, "H11": {"Vzz_1e21_V_per_m2": 2.75, "asymmetry": 0.06, "isotope": "2H", "quadrupole_coupling_size_MHz": 0.19, "highest_NQR_line_MHz": 0.145}, "H12": {"Vzz_1e21_V_per_m2": 2.76, "asymmetry": 0.04, "isotope": "2H", "quadrupole_coupling_size_MHz": 0.191, "highest_NQR_line_MHz": 0.145}, "H13": {"Vzz_1e21_V_per_m2": 2.79, "asymmetry": 0.04, "isotope": "2H", "quadrupole_coupling_size_MHz": 0.193, "highest_NQR_line_MHz": 0.146}, "Cu": {"Vzz_1e21_V_per_m2": -13.5, "asymmetry": 0.44, "Vzz_axis": "at 78° to its shortest bond (to O)", "isotope": "63Cu", "quadrupole_coupling_size_MHz": 71.8, "highest_NQR_line_MHz": 37.0}, "C1": {"Vzz_1e21_V_per_m2": -2.31, "asymmetry": 0.88}, "C2": {"Vzz_1e21_V_per_m2": 2.89, "asymmetry": 0.17}, "C3": {"Vzz_1e21_V_per_m2": 4.25, "asymmetry": 0.18}, "C4": {"Vzz_1e21_V_per_m2": -2.29, "asymmetry": 0.88}, "C5": {"Vzz_1e21_V_per_m2": 3.47, "asymmetry": 0.82}, "C6": {"Vzz_1e21_V_per_m2": 3.72, "asymmetry": 0.21}, "C7": {"Vzz_1e21_V_per_m2": 3.05, "asymmetry": 0.36}, "C8": {"Vzz_1e21_V_per_m2": 3.1, "asymmetry": 0.2}, "C9": {"Vzz_1e21_V_per_m2": 2.82, "asymmetry": 0.14}, "C10": {"Vzz_1e21_V_per_m2": 3.25, "asymmetry": 0.78}, "C11": {"Vzz_1e21_V_per_m2": 3.08, "asymmetry": 0.15}, "C12": {"Vzz_1e21_V_per_m2": 2.99, "asymmetry": 0.4}, "C13": {"Vzz_1e21_V_per_m2": 3.75, "asymmetry": 0.14}, "C14": {"Vzz_1e21_V_per_m2": 0.62, "asymmetry": 0.98}, "P": {"Vzz_1e21_V_per_m2": 1.78, "asymmetry": 0.65}, "O1": {"Vzz_1e21_V_per_m2": -12.3, "asymmetry": 0.63, "isotope": "17O", "quadrupole_coupling_size_MHz": 7.6, "highest_NQR_line_MHz": 2.14}, "O2": {"Vzz_1e21_V_per_m2": -11.4, "asymmetry": 0.75, "isotope": "17O", "quadrupole_coupling_size_MHz": 7.03, "highest_NQR_line_MHz": 1.94}, "O3": {"Vzz_1e21_V_per_m2": 9.09, "asymmetry": 0.21, "isotope": "17O", "quadrupole_coupling_size_MHz": 5.63, "highest_NQR_line_MHz": 1.67}, "O4": {"Vzz_1e21_V_per_m2": -14.1, "asymmetry": 0.81, "isotope": "17O", "quadrupole_coupling_size_MHz": 8.74, "highest_NQR_line_MHz": 2.38}, "O5": {"Vzz_1e21_V_per_m2": 10.0, "asymmetry": 0.7, "isotope": "17O", "quadrupole_coupling_size_MHz": 6.22, "highest_NQR_line_MHz": 1.73}, "O6": {"Vzz_1e21_V_per_m2": 8.78, "asymmetry": 0.68, "isotope": "17O", "quadrupole_coupling_size_MHz": 5.43, "highest_NQR_line_MHz": 1.52}}}, "structure": {"cell": {"a": 7.883, "b": 8.589, "c": 11.898, "alpha": 109.95, "beta": 102.96, "gamma": 104.13}, "sites": [["N", "2i", 0.0228, 0.3302, 0.289], ["N", "2i", 0.1809, 0.8741, 0.6326], ["H", "2i", 0.0306, 0.8319, 0.2873], ["H", "2i", 0.057, 0.4029, 0.1458], ["H", "2i", 0.1582, 0.0361, 0.2115], ["H", "2i", 0.2563, 0.4263, 0.7646], ["H", "2i", 0.3245, 0.0583, 0.4474], ["H", "2i", 0.2892, 0.5258, 0.0217], ["H", "2i", 0.3622, 0.6417, 0.2809], ["H", "2i", 0.3585, 0.0439, 0.2167], ["H", "2i", 0.3572, 0.1691, 0.0863], ["H", "2i", 0.4166, 0.0769, 0.6714], ["H", "2i", 0.4464, 0.6235, 0.6912], ["H", "2i", 0.4449, 0.3936, 0.1097], ["H", "2i", 0.4896, 0.7029, 0.5129], ["Cu", "2i", 0.2237, 0.8603, 0.8013], ["C", "2i", 0.0183, 0.7518, 0.546], ["C", "2i", 0.0434, 0.2705, 0.5809], ["C", "2i", 0.0715, 0.8443, 0.3843], ["C", "2i", 0.0908, 0.3593, 0.4118], ["C", "2i", 0.119, 0.4297, 0.2446], ["C", "2i", 0.2045, 0.2252, 0.9418], ["C", "2i", 0.2144, 0.4085, 0.6665], ["C", "2i", 0.236, 0.9702, 0.4744], ["C", "2i", 0.2589, 0.494, 0.4974], ["C", "2i", 0.2875, 0.9812, 0.5981], ["C", "2i", 0.2896, 0.5652, 0.3227], ["C", "2i", 0.3171, 0.5173, 0.6267], ["C", "2i", 0.3591, 0.5985, 0.4489], ["C", "2i", 0.3854, 0.2566, 0.039], ["P", "2i", 0.4389, 0.7893, 0.029], ["O", "2i", 0.1029, 0.0674, 0.869], ["O", "2i", 0.1632, 0.3569, 0.9374], ["O", "2i", 0.2685, 0.7638, 0.9259], ["O", "2i", 0.2887, 0.1032, 0.263], ["O", "2i", 0.3874, 0.6545, 0.0873], ["O", "2i", 0.4761, 0.0257, 0.8625]], "relaxed_in": "r²SCAN+rVV10", "starting_structure": "a measured one from the Crystallography Open Database"}, "ground_state": {"method": "r²SCAN+rVV10", "program": "dft", "energy_above_hull_meV_per_atom": 198, "magnetic_order": "antiferromagnetic", "kind_of_order_is_decided_in_this_method": false}, "notes_on_the_results": {"notes": ["By Löwdin's projections, Cu's d orbitals hold 9.27 electrons, and dxy + dx²−y² − (dxz + dyz)/2 − dz² is −0.59, with z along the axis of Vzz. These counts move charge from anions to cations, so they compare only between sites with like neighbours, and to about 0.03 electron. A positive imbalance makes Vzz more positive, but uneven p orbitals, which aren't counted, often outweigh it.", "Where the asymmetry is near 1, Vzz's sign and axis say little.", "The remaining notes are on the crystal's structure and ground state.", "Its volume ends 5% smaller than in the measured structure from which it began. The calculation leaves out thermal and zero-point expansion.", "The magnetic order is undecided, since the lowest states are too close to rank with confidence.", "The gap depends on the order: in r²SCAN+rVV10 and on the same k-points, another state, with a net moment of 1.0 μB per formula unit, has a gap that is 0.07 eV narrower."]}, "run_times": {"this_property": ["r²SCAN+rVV10 single point with electric field gradients (74 atoms, 60 k-points, spin-polarised): 6.7 min on 16 vCPUs (Intel Xeon).", "r²SCAN+rVV10 single point (74 atoms, 60 k-points, spin-polarised): 7.4 min on 16 vCPUs (Intel Xeon).", "Together these used 3.8 vCPU-hours."]}}